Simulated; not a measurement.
{"formula": "GdPtF7", "space_group": "P2_1/c", "property": "band gap and magnetic moments under pressure", "method": {"name": "r²SCAN, from cells of slightly less and more volume with the shape and atoms relaxed, at 0 K", "program": "dft", "known_error": "In our tests of r²SCAN on nine mostly stiff crystals without moments, the gap's dE/d ln V was on average 1.0 eV from the measured one and its dE/dP 7 meV per GPa, though a soft crystal's error per GPa can be many times that, and those tests say nothing of a magnet's slopes."}, "notes": ["The slopes leave out spin–orbit coupling, which can change them.", "The remaining notes are on the crystal's structure and ground state.", "The gap of a halide in r²SCAN is typically 25 to 35% too narrow, by our tests.", "With spin–orbit coupling a gap in r²SCAN is usually too narrow, so it needn't be nearer the real one than the gap without.", "r²SCAN can choose the wrong magnetic order, or give one to a crystal that really has none."], "caution": "Some of these results are doubtful; see the notes after them.", "structure": {"cell": {"a": 8.916, "b": 5.493, "c": 12.008, "beta": 117.96}, "sites": [["Gd", "4e", 0.1874, 0.2386, 0.264], ["Pt", "4e", 0.2721, 0.7426, 0.0424], ["F", "4e", 0.0264, 0.7452, 0.9504], ["F", "4e", 0.0355, 0.5995, 0.7312], ["F", "4e", 0.2572, 0.5581, 0.1744], ["F", "4e", 0.275, 0.0374, 0.1318], ["F", "4e", 0.2766, 0.0588, 0.4594], ["F", "4e", 0.2924, 0.5675, 0.414], ["F", "4e", 0.4824, 0.2288, 0.3617]], "relaxed_in": "r²SCAN", "starting_structure": "a calculated one from the Materials Project"}, "values": {"gap_slope_with_pressure_meV_per_GPa": null, "gap_slope_with_log_volume_eV": null, "least_direct_gap_slope_with_log_volume_eV": -2.18, "log_moment_slope_with_log_volume": 0.0, "hydrostatic_bulk_modulus_GPa": 50.7}, "ground_state": {"method": "r²SCAN", "program": "dft", "energy_above_hull_meV_per_atom": 0, "band_gap_eV": 2.98, "band_gap_with_spin_orbit_eV": 2.79, "magnetic_order": "antiferromagnetic", "kind_of_order_is_decided_in_this_method": false}, "notes_on_the_results": {"notes": ["With 2% less and more volume (steps of 0.02 in ln V), and the shape and atoms relaxed, in the same magnetic order, the pressure changes by +1.04 and −0.99 GPa, which is a bulk modulus of 50.7 GPa. Each 1% of volume changes a by 0.25%, b by 0.62% and c by 0.12%, and the angles too.", "The r²SCAN gap changes by +33 meV when squeezed and by −46 meV when stretched. Those make no single slope, as the bottom of the conduction bands moves to another k-point when squeezed. The squeezed side alone gives a dE/d ln V of −1.67 eV and the stretched side −2.32, and neither counts as a result.", "The least direct gap changes by +43 meV when squeezed and by −44 meV when stretched, so its dE/d ln V is −2.18 eV and its dE/dP is 43.0 meV per GPa.", "The integral of the spin density's size, which is 0.78 μB per atom, changes by 0.00% when squeezed and by 0.00% when stretched, so d ln m/d ln V is 0.00.", "The remaining notes are on the crystal's structure and ground state.", "The magnetic order is undecided, since the lowest states are too close to rank with confidence.", "The ground state's band edges weren't searched for again with spin–orbit coupling, so its gap with that may be too wide."]}, "run_times": {"this_property": ["r²SCAN relaxation in a fixed cell, 7 runs (36 atoms, 80 k-points, spin-polarised): from 2.1 min (3 steps) to 4.3 min (5 steps) on 16 vCPUs, summing to 21 min.", "r²SCAN single point with band energies, 3 runs (36 atoms, 80 k-points, spin-polarised): from 56 s (bands at 37 k-points) to 74 s (bands at 38 k-points) on 16 vCPUs (AMD EPYC), summing to 3.2 min.", "Together these used 6.6 vCPU-hours."]}}